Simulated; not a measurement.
{"formula": "NbAu2", "space_group": "P6/mmm", "property": "relaxed structure and ground state", "method": {"name": "BEEF-vdW", "program": "VASP 6.6.1", "in_general": "The crystal is relaxed with density functional theory in VASP, a plane-wave PAW code, using BEEF-vdW, a nonlocal van der Waals functional that was trained on molecules, solids and surfaces, with spin. DFT starts from a learned potential's guess (PET-MAD or PET-OMat) where that lies near the starting structure, and from the starting structure too where the guess goes far. A few collinear magnetic orders are tried wherever a moment survives, and the relaxation keeps the starting symmetry unless such an order lowers it. All this is at 0 K, for perfectly ordered crystals, without zero-point energy, spin–orbit coupling or a Hubbard U. VASP gives the energies, forces and stresses, and our own optimiser moves the atoms and the cell, with the stress corrected for the finite cutoff."}, "structure": {"cell": {"a": 4.725, "c": 2.779}, "sites": [["Nb", "1a", 0, 0, 0], ["Au", "2d", "1/3", "2/3", 0.5]], "relaxed_in": "BEEF-vdW", "starting_structure": "a measured one from the Crystallography Open Database", "before_relaxation": {"space_group": "P6/mmm", "cell": {"a": 4.61, "c": 2.72}, "sites": [["Nb", "1a", 0, 0, 0], ["Au", "2d", "1/3", "2/3", 0.5]]}}, "values": {"volume_Å3_per_atom": 17.9, "density_g_per_cm3": 15.05, "formation_energy_eV_per_atom": -0.058, "band_gap_eV": 0.0, "magnetic_order": "none"}, "measured": ["Measured at an unlisted temperature: a = 4.610 Å and c = 2.720 Å (Naturwissenschaften 47, 512, 1960; COD 1510446). The relaxed volume is 7.3% larger."], "notes_on_the_results": {"notes": ["Relaxed NbAu₂: space group P6/mmm, 3 atoms in the primitive cell, 17.90 Å³ per atom, 15.05 g/cm³", "Neighbours: Nb has 2 Nb at 2.78 Å (180° apart) and 12 Au at 3.06 Å. Au has 5 Au (3 at 2.73 and 2 at 2.78 Å) and 6 Nb at 3.06 Å.", "Formation energy: −0.058 eV per atom, from bcc Nb (space group Im-3m) and fcc Au (space group Fm-3m).", "Magnetism: no moments. No lower state came from starting with parallel spins.", "Band gap (BEEF-vdW): none, so it is a metal. The density of states at the Fermi level, averaged over about 0.1 eV, is 0.30 per eV per atom."]}, "run_times": {"this_calculation": ["VASP, BEEF-vdW single point, 3 runs (3 atoms, light settings): from 21 s (588 k-points) to 40 s (588 k-points, spin-polarised) on 16 vCPUs, summing to 90 s.", "The learned potential PET-OMat, finite-difference Hessian to precondition DFT's relaxation, 2 runs (3 atoms): 8 to 9 s each on 4 vCPUs (AMD EPYC).", "VASP, BEEF-vdW relaxation, 2 runs (3 atoms, 4 steps): 86 s (539 k-points) and 3.7 min (2,299 k-points) on 16 vCPUs.", "VASP, BEEF-vdW single point with band energies (3 atoms, 1,134 k-points, bands at 184 k-points): 66 s on 16 vCPUs (AMD EPYC).", "Together these used 2.1 vCPU-hours."]}}